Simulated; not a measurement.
{"formula": "Mn0.5Fe0.5SiO3", "space_group": "P2_1/c", "property": "random alloy", "of": {"alloy": "Mn1-xFexSiO3", "x": 0.5}, "method": {"name": "r²SCAN+U (U = 2.5 eV on Fe and 1.7 eV on Mn) on a special quasirandom cell of 80 atoms, at 0 K and without the entropy of mixing; the gap is HSE06's without spin–orbit coupling, from that cell's highest filled level to its lowest empty one", "program": "The DFT code, and icet 4.0 for the arrangement", "known_error": "In our tests on 44 magnetic insulators of 3d metals, HSE06 missed the measured gap, mostly an edge of absorption, by 0.7 eV on average, and was usually too wide."}, "notes": ["The gap is that of one small arrangement, whose outermost levels may lie on a few atoms, so it can differ in a larger cell.", "r²SCAN+U can choose the wrong magnetic order for an end member, or give one to a crystal that really has none.", "The distances are means over each shared site's 4 or 6 nearest atoms.", "Mn is spread evenly over 2 kinds of site, though real atoms may prefer one.", "The formation energy is relative to Fe's fitted energy, Mn's fitted energy, diamond Si and O₂'s fitted energy."], "values": {"band_gap_eV": 3.3, "mixing_energy_meV_per_atom": 1.6, "interaction_parameter_eV_per_shared_site": 0.033, "formation_energy_eV_per_atom": -2.591, "net_spin_moment_μB_per_atom": 0.0, "mean_sizes_of_spin_moments_in_atomic_spheres_μB": {"Fe": 3.42, "Mn": 4.18}, "density_g_per_cm3": 3.87, "volume_Å3_per_atom": 11.27, "volume_above_vegards_law_percent": 0.0, "mean_nearest_neighbour_distances_Å": {"Mn–O": 2.16, "Fe–O": 2.12}}, "structure": {"cell": {"a": 9.549, "b": 9.174, "c": 5.284, "beta": 103.09}, "sites": [[{"Mn": 0.5, "Fe": 0.5}, "4e", 0.2452, 0.0121, 0.4728], [{"Mn": 0.5, "Fe": 0.5}, "4e", 0.2493, 0.651, 0.4795], ["Si", "4e", 0.0522, 0.166, 0.8059], ["Si", "4e", 0.4548, 0.1622, 0.2448], ["O", "4e", 0.1036, 0.2075, 0.1193], ["O", "4e", 0.1221, 0.6628, 0.7673], ["O", "4e", 0.1313, 0.0192, 0.7509], ["O", "4e", 0.3716, 0.6608, 0.1899], ["O", "4e", 0.3768, 0.0062, 0.2149], ["O", "4e", 0.3959, 0.2366, 0.4863]], "relaxed_in": "r²SCAN+U", "starting_structure": "one between the relaxed MnSiO3 and FeSiO3, both begun in the structure of MnSiO3, which is a measured one from the Crystallography Open Database"}, "ground_state": {"method": "r²SCAN+U", "program": "dft", "energy_above_hull_meV_per_atom": 4}, "notes_on_the_results": {"notes": ["The cell's spins were started in the antiferromagnetic order that was found for MnSiO3, with its ions' orbitals filled as in the end members. No other start was tried, so a lower state may exist, and a real alloy's spins may be disordered. The mixing energy is taken from each end member's own lowest state, which for FeSiO3 is antiferromagnetic.", "The structure is the supercell's average, in MnSiO3's symmetry, and the atoms lie up to 0.07 Å from its sites. A learned potential took the relaxation's first steps, and DFT finished it."]}, "run_times": {"this_property": ["The learned potential PET-OMat, first guess at the structure, which DFT may not use, 2 runs (40 atoms): 10 to 13 s each on 4 vCPUs (Intel Xeon).", "r²SCAN+U single point, 4 runs (40 atoms, spin-polarised): from 31 s (20 k-points) to 4.6 min (84 k-points) on 4 vCPUs, summing to 9.0 min.", "r²SCAN+U single point, 57 runs (spin-polarised): from 8 s (40 atoms, 24 k-points, light settings) to 28 s (80 atoms, 18 k-points, light settings) on 16 vCPUs (AMD EPYC), summing to 18 min.", "r²SCAN+U relaxation, 3 runs (40 atoms, spin-polarised): from 51 s (16 k-points, 6 steps) to 5.4 min (24 k-points, 9 steps) on 4 vCPUs, summing to 7.3 min.", "r²SCAN+U relaxation, 2 runs (40 atoms, 24 k-points, spin-polarised): 31 s (7 steps) and 91 s (8 steps) on 16 vCPUs.", "r²SCAN+U single point with band energies (40 atoms, 84 k-points, bands at 67 k-points, spin-polarised): 84 s on 16 vCPUs (AMD EPYC).", "r²SCAN+U single point with band energies (40 atoms, 84 k-points, bands at 21 k-points, spin-polarised): 7.5 min on 4 vCPUs (Intel Xeon Platinum 8259CL).", "r²SCAN+U single point with band energies (40 atoms, 84 k-points, bands at 10 k-points, spin-polarised): 5 s on one H100 GPU.", "r²SCAN+U single point, 61 runs (spin-polarised): from 11 s (40 atoms, 24 k-points, light settings) to 5.1 min (40 atoms, 84 k-points) on 16 vCPUs, summing to 49 min.", "r²SCAN+U single point, 3 runs (40 atoms, light settings): from 21 s (24 k-points) to 81 s (12 k-points, spin-polarised) on 4 vCPUs (Intel Xeon), summing to 2.3 min.", "r²SCAN+U search for the lowest filling of the orbitals, 2 runs (40 atoms, 6 k-points, spin-polarised, light settings): 1.8 to 6.0 min each on 4 vCPUs (Intel Xeon).", "r²SCAN+U relaxation, 2 runs (spin-polarised): 25 s (40 atoms, 24 k-points, 7 steps) and 8.0 min (80 atoms, 18 k-points, 6 steps) on 16 vCPUs.", "r²SCAN+U single point with band energies, 4 runs (spin-polarised): from 2.1 min (40 atoms, 84 k-points, bands at 10 k-points) to 23 min (80 atoms, 4×4×4 k-mesh, bands at 14 k-points) on 16 vCPUs (Intel Xeon), summing to 37 min.", "The learned potential PET-OMat, relaxations of the shaken end members, with the choice of their supercell (80 atoms): 79 s on 4 vCPUs (Intel Xeon).", "icet and the learned potential PET-OMat, search for a special quasirandom structure, and its relaxation to start DFT from (80 atoms): 45 s on 4 vCPUs (Intel Xeon).", "HSE06 single point with band energies (80 atoms, 8 k-points, bands at 1 k-point, spin-polarised): 5.0 min on 32 vCPUs (Intel Xeon).", "Together these used 36 vCPU-hours and 5 s of an H100.", "Its runs, timed or not, include those on its pure end members."]}}